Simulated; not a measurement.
{"series": "Loss of NMe2 from Ta(NMe2)ₙ as a radical, in the gas", "what_changes": "the number of ligands, n", "about": "These values are gathered from the members' own records, and the series may have further members that aren't given here. A pair of members is compared in the methods that have both. The methods disagree on it if two put it in opposite orders, each by more than any stated margin, and it's otherwise too close to tell if one is within that margin. Signs are counted likewise. A percentage is null where the mean size is within the margin. Agreement between methods doesn't show that they're right.", "quantities": [{"quantity": "the reaction's enthalpy at 298 K, in kJ/mol", "methods_and_checks": ["Single points, in Gaussian bases, on PBE0-D3(BJ) structures, with shared vibrational and spin–orbit terms. CCSD(T) is in a triple-zeta basis, with MP2's correction to quadruple zeta. A member may never have been made. The check that follows covers only the members that are marked as within it. On 30 measured transition metals' bond enthalpies (nearly all to F, Cl or methyl, and none of them to Zr or Hf), ωB97M-V is off by a mean of 18 kJ/mol (4.8%), and passes the marks that were set beforehand."], "members": [{"member": "Ta(NMe2)5", "ωB97M-V": 277.1, "PBE0-D3(BJ)": 266.2, "r²SCAN-D4": 273.4, "ωB97M(2)": 298.1}, {"member": "Ta(NMe2)4", "ωB97M-V": 347.5, "PBE0-D3(BJ)": 344.6, "r²SCAN-D4": 330.5, "ωB97M(2)": 347.4}, {"member": "Ta(NMe2)3", "ωB97M-V": 354.6, "PBE0-D3(BJ)": 349.7, "r²SCAN-D4": 340.5, "ωB97M(2)": 370.6, "CCSD(T)": 367.8}, {"member": "Ta(NMe2)2", "note": "The DFT code warned of Ta(NMe2) in CCSD(T) (reference not lowest), so that method's value is less sure.", "ωB97M-V": 388.5, "PBE0-D3(BJ)": 386.4, "r²SCAN-D4": 380.7, "ωB97M(2)": 413.3, "CCSD(T)": 405.3}, {"member": "Ta(NMe2)", "note": "Ta has a degenerate ground state, whose spin–orbit lowering (about 47 kJ/mol to first order) is treated only roughly, and may be missed in part or wholly. Every method shares that error. The DFT code warned of Ta(NMe2) in CCSD(T) (reference not lowest), so that method's value is less sure.", "ωB97M-V": 291.4, "PBE0-D3(BJ)": 308.0, "r²SCAN-D4": 321.0, "ωB97M(2)": 313.9, "CCSD(T)": 310.2}], "agreement": {"margin": 4.0, "all methods": {"on_each_member's_sign": {"agree": 5, "disagree": 0}, "on_each_pair's_order": {"agree": 10, "disagree": 0}}, "PBE0-D3(BJ) against ωB97M-V": {"on_each_member's_sign": {"agree": 5, "disagree": 0}, "on_each_pair's_order": {"agree": 10, "disagree": 0}, "mean_difference": -0.84, "mean_absolute_difference_as_percent_of_the_mean_size": 2.3, "mean_absolute_difference_in_changes_between_members_as_percent_of_their_mean_size": 20.2}, "r²SCAN-D4 against ωB97M-V": {"on_each_member's_sign": {"agree": 5, "disagree": 0}, "on_each_pair's_order": {"agree": 10, "disagree": 0}, "mean_difference": -2.6, "mean_absolute_difference_as_percent_of_the_mean_size": 4.4, "mean_absolute_difference_in_changes_between_members_as_percent_of_their_mean_size": 36.2}, "ωB97M(2) against ωB97M-V": {"on_each_member's_sign": {"agree": 5, "disagree": 0}, "on_each_pair's_order": {"agree": 10, "disagree": 0}, "mean_difference": 16.8, "mean_absolute_difference_as_percent_of_the_mean_size": 5.1, "mean_absolute_difference_in_changes_between_members_as_percent_of_their_mean_size": 19.7}, "CCSD(T) against ωB97M-V": {"on_each_member's_sign": {"agree": 3, "disagree": 0}, "on_each_pair's_order": {"agree": 3, "disagree": 0}, "mean_difference": 16.3, "mean_absolute_difference_as_percent_of_the_mean_size": 4.7, "mean_absolute_difference_in_changes_between_members_as_percent_of_their_mean_size": 5.8}}}, {"quantity": "the length of the bond that breaks, in Å", "methods_and_checks": ["Relaxed in PBE0-D3(BJ), in the DFT code. On 33 measured gas-phase bond lengths, PBE0-D3(BJ) is off by a mean of 0.009 Å (0.5%), and passes the marks that were set beforehand."], "members": [{"member": "Ta(NMe2)5", "PBE0-D3(BJ)": 2.039}, {"member": "Ta(NMe2)4", "PBE0-D3(BJ)": 1.99}, {"member": "Ta(NMe2)3", "PBE0-D3(BJ)": 1.946}, {"member": "Ta(NMe2)2", "PBE0-D3(BJ)": 1.929}, {"member": "Ta(NMe2)", "PBE0-D3(BJ)": 1.917}]}]}